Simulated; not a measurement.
{"formula": "KAlSiS4", "space_group": "I-4", "property": "spin–orbit splittings at the band edges", "method": {"name": "r²SCAN with spin–orbit coupling", "program": "dft", "known_error": "In our tests on 11 semiconductors with no atom heavier than tellurium, r²SCAN's split-off energies were typically 5% under the measured ones (in Carrier and Wei, arXiv:cond-mat/0403409), while its gaps are usually too narrow, and its spin splittings have had only one test against measurement (Sakano et al., arXiv:1205.3005)."}, "notes": ["The bands, and so the gap, were made self-consistent with spin–orbit coupling, with no atom moved.", "Coordinates of k are in the reciprocal axes of the conventional cell.", "The remaining notes are on the crystal's structure and ground state.", "The gap in r²SCAN+rVV10 is typically 20 to 30% too narrow, by our tests."], "caution": "The crystal's structure or ground state is in some doubt; see the notes after the results.", "values": {"r²SCAN_gap_without_the_coupling_eV": 4.32, "r²SCAN_gap_with_the_coupling_eV": 4.31, "valence_top_at": "zone-boundary point k = (0, 0, 1)", "conduction_bottom_at": "near k = (0.71, 0.23, 0.02)", "valence_spin_splitting_meV": 0, "conduction_spin_splitting_meV": 6}, "structure": {"cell": {"a": 6.522, "c": 8.387}, "sites": [["K", "2a", 0, 0, 0], ["Al", "2b", 0, 0, 0.5], ["Si", "2c", 0, 0.5, 0.25], ["S", "8g", 0.1585, 0.2491, 0.3595]], "relaxed_in": "r²SCAN+rVV10", "starting_structure": "a calculated one from the Alexandria database"}, "ground_state": {"method": "r²SCAN+rVV10", "program": "dft", "energy_above_hull_meV_per_atom": 108, "magnetic_order": "none"}, "notes_on_the_results": {"notes": ["Without the coupling, neither edge is a threefold level that lies clear of the other bands, so no split-off energy is given.", "Spins at the valence edge: the band's two branches lie within 1 meV of each other. At the zone-boundary point k = (0, 0, 1) the level is fourfold, or nearly, so no one linear coefficient describes it.", "Spins at the conduction edge: the band's two branches lie 6.4 meV apart. The edge is a valley away from the k-points at which time reversal makes them meet, so it has no linear coefficient.", "The remaining notes are on the crystal's structure and ground state.", "The crystal lies 108 meV per atom above another structure of this formula, one from our own calculations in space group P4/nbm."]}, "run_times": {"this_property": ["r²SCAN single point, 2 runs (7 atoms): 3 s (4×4×4 k-mesh) and 5 s (192 k-points) on 4 vCPUs (AMD EPYC).", "r²SCAN single point with band energies, 3 runs (7 atoms, 4×4×4 k-mesh): from 5 s (bands at 75 k-points) to 7 s (bands at 76 k-points) on 4 vCPUs (AMD EPYC), summing to 18 s.", "r²SCAN+SOC single point with band energies (7 atoms, 4×4×4 k-mesh, with a search for the band edges over many further k-points): 13 s on 16 vCPUs (AMD EPYC).", "Together these used 5.2 vCPU-minutes."]}}